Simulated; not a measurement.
{"formula": "Tb3CuSiSe7", "space_group": "P6_3", "property": "electric field gradients and quadrupole couplings", "method": {"name": "r²SCAN", "program": "our DFT code", "known_error": "In our tests on 74 crystals, 83 quadrupole couplings of various elements lay typically 10% from the measured ones, and within 25% four times in five, though small ones can be far off."}, "notes": ["The gradients are for atoms at rest. Vzz is the tensor's principal value of largest size. A coupling is the size of eQVzz/h, for the isotope's tabulated quadrupole moment Q (Stone, IAEA, INDC(NDS)-0833, 2021). A site's number counts its element's sites in the structure's order.", "Any hyperfine field from the 4f moments of Tb is left out.", "The remaining notes are on the crystal's structure and ground state.", "Tb is calculated as trivalent, with its 4f electrons held in the core, so their moment and levels are left out. Its PAW file is pslibrary's, regenerated with an added f projector that was set by agreement with VASP.", "r²SCAN puts Cu's and Ag's filled d levels too high, so such a compound's gap is typically 0.6 to 1.1 eV too narrow, and can close."], "caution": "Some of these results are doubtful; see the notes after them.", "structure": {"cell": {"a": 10.329, "c": 6.017}, "sites": [["Tb", "6c", 0.1328, 0.3562, 0], ["Cu", "2a", 0, 0, 0.452], ["Si", "2b", "1/3", "2/3", 0.5903], ["Se", "2b", "1/3", "2/3", 0.2162], ["Se", "6c", 0.0985, 0.2595, 0.468], ["Se", "6c", 0.1017, 0.5794, 0.7425]], "relaxed_in": "r²SCAN", "starting_structure": "a calculated one from the Materials Project"}, "values": {"sites": {"Tb": {"Vzz_1e21_V_per_m2": null}, "Cu": {"Vzz_1e21_V_per_m2": 7.97, "asymmetry": 0.0, "Vzz_axis": "along c", "isotope": "63Cu", "quadrupole_coupling_size_MHz": 42.4, "highest_NQR_line_MHz": 21.2}, "Si": {"Vzz_1e21_V_per_m2": -0.72, "asymmetry": 0.0}, "Se1": {"Vzz_1e21_V_per_m2": 24.0, "asymmetry": 0.0}, "Se2": {"Vzz_1e21_V_per_m2": 5.18, "asymmetry": 0.96}, "Se3": {"Vzz_1e21_V_per_m2": 24.5, "asymmetry": 0.13}}}, "ground_state": {"method": "r²SCAN", "program": "our DFT code", "energy_above_hull_meV_per_atom": 0, "magnetic_order_without_4f_moments": "none"}, "notes_on_the_results": {"notes": ["In 10²¹ V/m², Vzz comes out as −9.81 (asymmetry 0.73) at Tb. That isn't given as a value, since the 4f electrons are frozen as a round shell, which leaves out their own gradient.", "By Löwdin's projections, Cu's d orbitals hold 9.78 electrons, and dxy + dx²−y² − (dxz + dyz)/2 − dz² is −0.09, with z along the axis of Vzz. These counts move charge from anions to cations, so they compare only between sites with like neighbours, and to about 0.03 electron. A positive imbalance makes Vzz more positive, but uneven p orbitals, which aren't counted, often outweigh it.", "Where the asymmetry is near 1, Vzz's sign and axis say little."]}, "run_times": {"this_property": ["Our DFT code, r²SCAN single point with electric field gradients (24 atoms, 96 k-points): 29 s on 16 vCPUs (AMD EPYC).", "Our DFT code, r²SCAN single point (24 atoms, 96 k-points): 41 s on 16 vCPUs (AMD EPYC).", "Together these used 19 vCPU-minutes."]}}